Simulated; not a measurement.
{"formula": "Cs3Ag2F9", "space_group": "P-3m1", "property": "refractive index and optical absorption", "method": {"name": "r²SCAN by independent particles, moved to HSE06's gap, without excitons, local fields, phonons or spin–orbit coupling", "program": "dft", "known_error": "We have no test on magnets, and in our tests on 54 other crystals with direct gaps over 1.2 eV, it missed the refractive index measured below the gap by 3% on average."}, "notes": ["The onsets share the error of HSE06's gap. We have no test on such magnets, and in our tests on 44 magnetic insulators of 3d metals HSE06 missed the measured gap by 0.7 eV on average.", "Coordinates of k are in the reciprocal axes of the conventional cell.", "The remaining notes are on the crystal's structure and ground state.", "r²SCAN can choose the wrong magnetic order, or give one to a crystal that really has none."], "caution": "Some of these results are doubtful; see the notes after them.", "structure": {"cell": {"a": 6.258, "c": 7.91}, "sites": [["Cs", "1a", 0, 0, 0], ["Cs", "2d", "1/3", "2/3", 0.3618], ["Ag", "2d", "1/3", "2/3", 0.8529], ["F", "3e", 0.5, 0, 0], ["F", "6i", 0.1811, 0.8189, 0.7032]], "relaxed_in": "r²SCAN", "starting_structure": "a calculated one from the Alexandria database"}, "values": {"refractive_index_at_long_wavelengths": 1.94, "electronic_permittivity": 3.75, "refractive_index_at_589_nm": 2.2, "refractive_index_at_589_nm_by_polarisation": {"across c": 2.24, "along c": 2.14}, "birefringence_at_long_wavelengths": 0.046, "birefringence_at_589_nm": 0.099, "abbe_number": 3.0, "onset_of_direct_absorption_at_1_per_μm_eV": 2.9, "onset_above_band_gap_eV": 0.01, "onset_of_direct_absorption_at_10_per_μm_eV": 2.9, "direct_absorption_at_589_nm_per_μm": 0, "efficiency_of_an_ideal_solar_cell_0.5_μm_thick_by_direct_absorption_percent": 5.8}, "ground_state": {"method": "r²SCAN", "program": "dft", "energy_above_hull_meV_per_atom": 25, "magnetic_order": "antiferromagnetic"}, "notes_on_the_results": {"notes": ["Every transition is moved up by 1.53 eV, which makes the least direct gap 2.90 eV, as in HSE06. That is also its band gap, to within 0.02 eV.", "The transition across r²SCAN's least direct gap, at a point near k = (0.46, 0.09, 0.5), is weak: its Kane energy 2|p|²/m is 0.21 eV, as a mean over polarisations (0.30 across c and 0.03 along c). No transition at that point up to 3.0 eV higher has a mean Kane energy of 1 eV. But absorption is strong just above that gap, so the transition across the least direct gap doesn't describe the edge.", "Up to 10 eV, the mean ε₂, smoothed by 0.1 eV, has 6 peaks, of which the lowest in energy and the most prominent are 13 at 3.3 eV, 1.2 at 4.9 eV, 2.0 at 5.3 eV and 3.3 at 5.7 eV.", "Sunlight (AM1.5G) offers 2.5 mA/cm² above the band gap of 2.89 eV, of which a film 500 nm thick on a mirror, with no reflection at its front, absorbs 2.4. With only the radiative loss of a perfect absorber with that gap, a film's efficiency would be 5.8%. That is as uncertain as the absorption near the edge.", "The shift exceeds the gap that it corrects, so the strength of the absorption near the edge is uncertain. Where that absorption is strong, the index is uncertain too, even at long wavelengths. In a magnet one shift for all transitions is crude, and those within an ion's own shell, which colour many such crystals, are missing.", "The remaining notes are on the crystal's structure and ground state.", "Without a U, the gap in r²SCAN of a compound with moments on an open d shell can be several times too narrow."]}, "run_times": {"this_property": ["HSE06 single point with band energies (14 atoms, 36 k-points, bands at 4 k-points, spin-polarised): 81 s on 16 vCPUs (Intel Xeon).", "r²SCAN single point with independent-particle optics (14 atoms, 144 k-points, 117 bands, k·p interpolation between the k-points, spin-polarised): 3.1 min on 4 vCPUs (Intel Xeon).", "r²SCAN single point with independent-particle optics (14 atoms, 144 k-points, 1 k-point for the optics, 20 empty bands, spin-polarised): 1.9 min on 4 vCPUs (Intel Xeon).", "Together these used 42 vCPU-minutes."]}}